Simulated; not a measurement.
{"formula": "SrZr3N4", "space_group": "R-3m", "property": "plasma frequency and Fermi velocity", "method": {"name": "r²SCAN", "program": "The DFT code and BoltzTraP2 26.3.1", "known_error": "In our tests on 28 metals, its plasma frequencies missed the measured ones by 13% in the median and were mostly too high, most of all in the magnets Fe and FeSn, at 1.7 and 2.6 times the measured."}, "notes": ["BoltzTraP2 interpolated the bands from 4743 irreducible k-points. The sums over the Fermi surface are at 300 K, without spin–orbit coupling. The plasma frequency is Drude's, unscreened. All electrons are taken to have one mean free path λ, which isn't calculated. Correlations that make electrons heavier are left out."], "values": {"plasma_frequency_eV": 4.58, "rms_fermi_velocity_1e5_m_per_s": 6.87, "resistivity_times_mean_free_path_1e-16_ohm_m2": 17.0, "lowest_plasma_frequency_eV": 3.94, "highest_plasma_frequency_eV": 4.87, "resistivity_times_mean_free_path_along_best_axis_1e-16_ohm_m2": 14.6, "resistivity_times_mean_free_path_along_worst_axis_1e-16_ohm_m2": 25.3}, "structure": {"cell": {"a": 3.297, "c": 33.689}, "sites": [["Sr", "3a", 0, 0, 0], ["Zr", "3b", 0, 0, 0.5], ["Zr", "6c", 0, 0, 0.2457], ["N", "6c", 0, 0, 0.1275], ["N", "6c", 0, 0, 0.3866]], "relaxed_in": "r²SCAN", "starting_structure": "a calculated one, made by putting other elements into a structure from the Materials Project or the Crystallography Open Database and relaxing it with the learned potential PET-OMat"}, "ground_state": {"method": "r²SCAN", "program": "dft", "energy_above_hull_meV_per_atom": 8, "magnetic_order": "none"}, "notes_on_the_results": {"notes": ["The plasma frequency is 4.87 eV in the ab plane and 3.94 along c, with a root mean square of 4.58. On their own k-mesh, these sums have 0.22 states per eV and atom at the Fermi level.", "The resistivity times λ is 14.6 × 10⁻¹⁶ Ω m² in the ab plane and 25.3 along c, with a harmonic mean of 17.0."]}, "run_times": {"this_property": ["r²SCAN single point with band energies, 2 runs (8 atoms, 432 k-points): 15 s (bands at 88 k-points) and 24 s (bands at 198 k-points) on 4 vCPUs (AMD EPYC).", "r²SCAN single point with band energies, 8 runs (8 atoms, 432 k-points): from 9 s (bands at 320 k-points) to 36 s (bands at 2,371 k-points) on 16 vCPUs (AMD EPYC), summing to 2.1 min.", "BoltzTraP2, band interpolation and Boltzmann transport, 4 runs (8 atoms, 3 bands): from 12 s (88 irreducible k-points) to 20 s (1,456 irreducible k-points) on 4 vCPUs (AMD EPYC), summing to 56 s.", "BoltzTraP2, band interpolation and Boltzmann transport (8 atoms, 3 bands, 4,743 irreducible k-points): 2.9 min on 32 vCPUs (AMD EPYC).", "Together these used 2.2 vCPU-hours."]}}